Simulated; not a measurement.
{"what": "The passage of one Na atom through monolayer 1H-MoS₂ with a vacancy of one Mo and all its six S neighbours.", "series": ["Metals through monolayer 1H-MoS₂ with a vacancy of one Mo and all its six S neighbours (the metal changes)", "Na through openings in monolayer 1H-MoS₂ (the opening changes)"], "method": "Plane-wave PAW DFT in our DFT code, with a smooth cutoff about 450 eV, Gaussian smearing of 0.01 eV, a dipole correction and a search for lower electronic states at each minimum and top. Structures, and every value that names no other method, are from r²SCAN+rVV10 on Γ alone, at its own lattice constant. The values of HSE06+rVV10, rev-vdW-DF2, RPBE are single points at those structures, and not their own minima or saddles. HSE06's rVV10 has our DFT code's own fitted damping. RPBE has no dispersion. Each value under energies includes the change that r²SCAN+rVV10 gave on a Γ-centred 3×3 k-mesh. The periodic cell is neutral, with one guest, and the sheet free-standing, with no substrate, metal film or field. Energies are static, with no zero-point or thermal terms, and with collinear spin and no spin–orbit coupling.", "search": "The learned potential PET-MAD-S 1.6 proposed the structures: it dropped the atom on up to ten spots of each face (or of one, where they're alike) and put it at 16 random places in the sheet, all within 3.8 Å of the defect's middle, and relaxed 4 ways through, of which 1 had its minima relaxed in DFT. The minima and tops given here were then relaxed in r²SCAN+rVV10, with every atom free and the cell fixed, the tops by a climbing elastic band. The atom was also dropped into the widest channel in r²SCAN+rVV10 itself. The path is the lowest over all those hops, which may be joined through copies by symmetry. Hops that looked far lower than the highest weren't climbed. No path was tried on which the atom stays behind in place of one of the sheet's, so a lower route may exist.", "lab_check": "The barriers are unchecked, as we found no measured one for a metal's passage through a known opening. Against related measurements, mostly on supported sheets or bulk crystals, r²SCAN+rVV10 missed two of our marks. Taking a top under the free atom's energy plus 0.3 eV as passable, it gave 4 of 5 reported outcomes (3 of them inferred with DFT's help), but not the only one that was blocked, Au at bilayer silica. For K on graphene it gave a binding 46% (0.46 eV) stronger, and a height just over 7% lower, than those on graphite, against marks of 25% and 7%. It met our marks on 6 bond lengths in graphene's holes (1.2% off on average; 4 are EXAFS fits of N-doped carbon powders) and on adatoms' sites and magnetism (5 of 6 right, but not Co's site).", "known_errors": "The search can miss a lower path or minimum. A second one, with other random starts and twice the effort, moved 5 of 58 random cases' barriers by over 0.1 eV: one down by 0.4 eV (53%), and four up by 8 to 14%. Another learned potential led DFT to a barrier over 0.1 eV lower in 2 of 27 (by 4 to 5%), and to such a deeper minimum in 1 of 28 (by 7% of its binding). Cells about twice as large moved 10 barriers by 0.05 eV on average (1.5% of their mean, but 45% of the smallest), and their binding energies by up to 7%, though the cases that depend most on the k-mesh weren't among them. In 4 cases VASP, on the same structures, differed by up to 0.02 eV in the barrier (at most 8%) and up to 0.13 eV in the binding energy (29% of that one).", "definitions": "A minimum counts if the guest has pulled none of the sheet's atoms from its place and lies within 4.6 Å of the defect's axis, or else only where no other was found. A landing is the lowest such one that an atom dropped from that side relaxed into, which can lie within the sheet, or at which the proposed paths stopped at over 2.1 Å from the middle on that side, if the way from there has the same top. A barrier is the path's top over that landing, so it leaves out the energy to get away again afterwards. The binding energy is the free atom's and the empty sheet's, less that of the deepest minimum that counts, which needn't lie on the path. A height is over the sheet's middle plane, as that lies about the atom. The solid metal is bcc Na.", "empty_sheet": {"cell": "Mo26S48", "unstrained_lattice_constant_A": 3.172, "faces_are_alike": true, "widest_straight_channel_radius_to_the_nuclei_A": 3.09, "cell_moment_muB": {"r²SCAN+rVV10": 6.0, "HSE06+rVV10": 6.0, "rev-vdW-DF2": 6.0, "RPBE": 6.0}, "highest_filled_and_lowest_empty_level_from_the_upper_vacuum_eV": {"r²SCAN+rVV10": [-5.71, -5.42], "HSE06+rVV10": [-6.04, -5.33]}, "about": "This is the lowest form that was found from starts near the plain cut. One whose atoms have hopped to other sites could be lower.", "largest_move_as_the_opening_relaxed_A": 0.31}, "free_atom_moment_muB": {"r²SCAN+rVV10": 1.0, "HSE06+rVV10": 1.0, "rev-vdW-DF2": 1.0, "RPBE": 1.0}, "outcome": "In r²SCAN+rVV10 the opening holds the atom 1.7 eV more tightly than the perfect sheet does, so getting away costs more than passing.", "energies": {"barrier_from_above_eV": {"r²SCAN+rVV10": 0.51, "HSE06+rVV10": 0.36, "rev-vdW-DF2": 0.43, "RPBE": 0.55}, "binding_energy_eV": {"r²SCAN+rVV10": 3.17, "HSE06+rVV10": 3.11, "rev-vdW-DF2": 2.94, "RPBE": 2.71}, "top_over_the_free_atom_eV": {"r²SCAN+rVV10": -2.66, "HSE06+rVV10": -2.75, "rev-vdW-DF2": -2.51, "RPBE": -2.16}, "deepest_minimum_over_the_solid_metal_eV": {"r²SCAN+rVV10": -2.04}, "top_over_the_solid_metal_eV": {"r²SCAN+rVV10": -1.53}, "deepest_minimum_over_an_adatom_on_the_perfect_sheet_eV": {"r²SCAN+rVV10": -1.68, "HSE06+rVV10": -1.64, "rev-vdW-DF2": -1.75, "RPBE": -1.84}, "top_over_an_adatom_on_the_perfect_sheet_eV": {"r²SCAN+rVV10": -1.17, "HSE06+rVV10": -1.29, "rev-vdW-DF2": -1.32, "RPBE": -1.29}}, "agreement": {"barrier_from_above": "The 4 functionals span 0.19 eV (37% of r²SCAN+rVV10's value), and agree on the sign.", "binding_energy": "The 4 functionals span 0.46 eV (15% of r²SCAN+rVV10's value), and agree on the sign.", "top_over_the_free_atom": "The 4 functionals span 0.59 eV (22% of r²SCAN+rVV10's value), and agree on the sign."}, "rates": {"about": "log₁₀ of the passages a second of an atom at the upper landing, by Arrhenius's law with an assumed, and not calculated, attempt frequency of 10¹³ per second. It leaves out getting away on the far side, and the atom's leaving by easier ways.", "at_100_C": {"r²SCAN+rVV10": 6.1, "HSE06+rVV10": 8.1, "rev-vdW-DF2": 7.2, "RPBE": 5.6, "spread_in_decades": 2.6}, "at_400_C": {"r²SCAN+rVV10": 9.2, "HSE06+rVV10": 10.3, "rev-vdW-DF2": 9.8, "RPBE": 8.9, "spread_in_decades": 1.4}}, "landing_from_above": {"height_A": 1.69, "nearest_neighbours_A": {"S": [3.29, 3.3, 3.3], "Mo": [3.53, 3.53, 3.53, 3.53, 3.54, 3.54]}, "guest_hirshfeld_moment_muB": 0.04, "guest_bader_charge_e": 0.86, "largest_move_of_a_sheet_atom_A": 0.08, "cell_moment_muB": {"r²SCAN+rVV10": 5.0, "HSE06+rVV10": 5.0, "rev-vdW-DF2": 5.0, "RPBE": 5.0}, "highest_filled_and_lowest_empty_level_from_the_upper_vacuum_eV": {"r²SCAN+rVV10": [-5.6, -5.24], "HSE06+rVV10": [-5.78, -5.02]}}, "top_of_the_path": {"height_A": 0.0, "nearest_neighbours_A": {"Mo": [3.14, 3.14, 3.14, 3.14, 3.14, 3.14]}, "guest_hirshfeld_moment_muB": 0.12, "guest_bader_charge_e": 0.76, "largest_move_of_a_sheet_atom_A": 0.06, "cell_moment_muB": {"r²SCAN+rVV10": 5.0, "HSE06+rVV10": 5.0, "rev-vdW-DF2": 5.0, "RPBE": 5.0}, "highest_filled_and_lowest_empty_level_from_the_upper_vacuum_eV": {"r²SCAN+rVV10": [-5.72, -5.4], "HSE06+rVV10": [-5.97, -5.28]}, "energy_of_bending_the_sheet_alone_eV": 0.05}, "path": {"about": "From above to below, in r²SCAN+rVV10, without the finer mesh. Energies count from the landing from above, and the images' include the smearing's entropy.", "steps": [{"minimum_eV": 0.0, "height_A": 1.69, "nearest_neighbours_A": {"S": [3.29, 3.3, 3.3], "Mo": [3.53, 3.53, 3.53, 3.53, 3.54, 3.54]}}, {"hop": "climbed", "top_eV": 0.5, "images_height_A": [1.69, 0.87, 0.0, -0.54, -1.17, -1.68], "images_eV": [0.0, 0.23, 0.5, 0.38, 0.1, 0.0], "images_cell_moment_muB": [5.0, 5.0, 5.0, 5.0, 5.0, 5.0]}, {"minimum_eV": 0.0, "height_A": -1.69, "nearest_neighbours_A": {"S": [3.29, 3.3, 3.3], "Mo": [3.53, 3.53, 3.53, 3.53, 3.54, 3.54]}}], "crosses_this_far_from_the_axis_A": 0.0}, "structures": {"about": "Cartesian positions in Å, from r²SCAN+rVV10, of the guest and of 24 of the sheet's atoms about its way.", "cell": [[14.276, 8.242, 0.0], [-14.276, 8.242, 0.0], [0.0, 0.0, 17.0]], "empty": ["Mo 3.09 -0.19 0.00", "S 4.68 -0.92 1.57", "S 4.68 -0.92 -1.57", "S -2.93 1.67 1.52", "S -2.93 1.67 -1.52", "Mo -1.41 2.75 0.00", "S -1.55 4.52 1.56", "S -1.55 4.52 -1.56", "Mo 1.41 2.75 0.00", "S 2.93 1.67 1.52", "S 2.93 1.67 -1.52", "S 1.55 4.52 1.56", "S 1.55 4.52 -1.56", "Mo -1.73 -2.60 0.00", "S 0.00 -3.36 1.51", "S 0.00 -3.36 -1.51", "Mo 1.73 -2.60 0.00", "S 3.16 -3.60 1.57", "S 3.16 -3.60 -1.57", "S -3.16 -3.60 1.57", "S -3.16 -3.60 -1.57", "S -4.68 -0.92 1.57", "S -4.68 -0.92 -1.56", "Mo -3.09 -0.19 0.00"], "landing_from_above": ["Na 0.00 -0.01 1.68", "Mo 3.09 -0.21 -0.03", "S 4.67 -0.93 1.56", "S 4.70 -0.93 -1.57", "S -2.85 1.65 1.52", "S -2.91 1.68 -1.52", "Mo -1.37 2.78 -0.02", "S -1.53 4.51 1.56", "S -1.55 4.54 -1.57", "Mo 1.37 2.78 -0.02", "S 2.85 1.65 1.52", "S 2.91 1.68 -1.52", "S 1.53 4.51 1.56", "S 1.55 4.54 -1.57", "Mo -1.72 -2.57 -0.03", "S 0.00 -3.29 1.52", "S 0.00 -3.37 -1.52", "Mo 1.72 -2.57 -0.03", "S 3.14 -3.58 1.56", "S 3.15 -3.61 -1.57", "S -3.14 -3.58 1.56", "S -3.15 -3.61 -1.57", "S -4.67 -0.93 1.56", "S -4.70 -0.93 -1.57", "Mo -3.09 -0.21 -0.02"], "top_of_the_path": ["Na 0.00 0.00 0.00", "Mo 3.13 -0.19 0.00", "S 4.70 -0.93 1.57", "S 4.70 -0.93 -1.57", "S -2.93 1.69 1.51", "S -2.93 1.69 -1.51", "Mo -1.40 2.81 0.00", "S -1.55 4.53 1.57", "S -1.55 4.53 -1.57", "Mo 1.40 2.81 0.00", "S 2.93 1.69 1.51", "S 2.93 1.69 -1.51", "S 1.55 4.53 1.57", "S 1.55 4.53 -1.57", "Mo -1.73 -2.62 0.00", "S 0.00 -3.38 1.51", "S 0.00 -3.38 -1.51", "Mo 1.73 -2.62 0.00", "S 3.15 -3.61 1.57", "S 3.15 -3.61 -1.57", "S -3.15 -3.61 1.57", "S -3.15 -3.61 -1.57", "S -4.70 -0.93 1.57", "S -4.70 -0.93 -1.57", "Mo -3.13 -0.19 0.00"]}, "run_times": ["relaxation with r²SCAN+rVV10 in our DFT code (3 atoms): 6 s on 8 vCPUs (AMD EPYC).", "starting structures, relaxed by the learned potential PET-MAD-S 1.6 (74 atoms): 49 s on 4 vCPUs (AMD EPYC).", "r²SCAN+rVV10 relaxations in our DFT code, with searches for lower electronic states, 24 runs (74 to 75 atoms): 299 to 1,547 s each on 16 vCPUs (AMD EPYC, Intel Xeon).", "a search for resting places and paths, by the learned potential PET-MAD-S 1.6 (75 atoms): 329 s on 8 vCPUs (AMD EPYC).", "r²SCAN+rVV10 climbing elastic band in our DFT code, with a search for lower electronic states at its top (75 atoms): 591 s on 16 vCPUs (AMD EPYC).", "single points in our DFT code, with searches for lower electronic states, by r²SCAN+rVV10, rev-vdW-DF2, RPBE, 4 runs (1 to 75 atoms): 30 to 1,261 s each on 16 vCPUs (AMD EPYC).", "HSE06+rVV10 single point in our DFT code, started from r²SCAN+rVV10's, with searches for lower electronic states, 4 runs (1 to 75 atoms): 17 to 161 s each on one H200.", "single points in our DFT code, with searches for lower electronic states, by r²SCAN+rVV10 (74 atoms): 476 s on 16 vCPUs (AMD EPYC).", "r²SCAN+rVV10 relaxation of the solid metal in our DFT code (1 atoms): 9 s on 8 vCPUs (AMD EPYC)."]}